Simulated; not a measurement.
{"formula": "MgZn4O5", "space_group": "P3m1", "property": "point defect", "of": {"defect": "Cl on O's site", "site": ["O", "1b", "1/3", "2/3", 0.8227]}, "method": {"name": "HSE06 supercell at one k-point, with the atoms held where r²SCAN left them after a search in PBEsol, and corrected for its size", "program": "VASP 6.6.1, with our DFT code for the band gap and the permittivities, and pydefect 0.10.1 for the correction"}, "notes": ["Only the nearest neighbours are listed, so longer bonds may be left out.", "The remaining notes are on the crystal's structure and ground state.", "The gap of an oxide of Zn, Cd, In or tetravalent Sn in r²SCAN is often half the real one."], "caution": "Some of these results are doubtful; see the notes after them.", "values": {"host_band_gap_eV": 2.73, "stable_charges": [1, 0], "transition_levels": [{"charges": "+1/0", "above_valence_band_eV": 2.67, "below_conduction_band_eV": 0.05, "kind": "shallow donor"}]}, "structure": {"cell": {"a": 3.245, "c": 25.895}, "sites": [["Mg", "1a", 0, 0, 0], ["Mg", "1a", 0, 0, 0.1993], ["Zn", "1a", 0, 0, 0.3981], ["Zn", "1a", 0, 0, 0.5985], ["Zn", "1a", 0, 0, 0.799], ["Zn", "1b", "1/3", "2/3", 0.0984], ["Zn", "1b", "1/3", "2/3", 0.2978], ["Zn", "1b", "1/3", "2/3", 0.4983], ["Zn", "1b", "1/3", "2/3", 0.6988], ["Zn", "1b", "1/3", "2/3", 0.8992], ["O", "1a", 0, 0, 0.1229], ["O", "1a", 0, 0, 0.3215], ["O", "1a", 0, 0, 0.522], ["O", "1a", 0, 0, 0.7224], ["O", "1a", 0, 0, 0.9235], ["O", "1b", "1/3", "2/3", 0.0221], ["O", "1b", "1/3", "2/3", 0.2214], ["O", "1b", "1/3", "2/3", 0.4218], ["O", "1b", "1/3", "2/3", 0.6222], ["O", "1b", "1/3", "2/3", 0.8227]], "relaxed_in": "r²SCAN", "starting_structure": "a calculated one from the Materials Project"}, "ground_state": {"method": "r²SCAN", "program": "our DFT code", "energy_above_hull_meV_per_atom": 22, "magnetic_order": "none"}, "notes_on_the_results": {"notes": ["Charges from +1 to −1 were calculated, in a supercell of 180 atoms whose images lie 9.7 Å apart. There, at one mean-value k-point, away from Γ, VASP relaxed ten defect structures with PBEsol, and then, with r²SCAN, the best at each charge that the defect held. A relaxation stops, often at its first step in the second functional, once it is predicted to gain under 4 meV more in the first or 8 meV in the second, and that gain is counted. One that runs out of steps may have up to 50 meV left. The size correction (after Kumagai and Oba) uses a static permittivity of 8.1 to 8.7 by axis. Of three sites it is on the one that is lowest at a charge of +1, by 0.05 and 0.99 eV in PBEsol. Its other charges were started only there, and on another site its levels may differ. Of the ten sites that O has, only three were calculated.", "VASP then ran HSE06 on two of the defect's structures and on the perfect cell, with the atoms held. Those are the states that were stable in r²SCAN or might become so, and the hybrid hasn't tested any other charge. The valence-band top is the perfect cell's highest level, moved by r²SCAN's step from its k-point to the true top, and the gap of 2.7 eV is HSE06's by our DFT code.", "As the Fermi level rises through the gap, the defect's charge goes from +1 to 0. (+1/0) is shallow: no deeper state of its electron was found, and a hydrogen-like model with a calculated band mass of 0.27 free-electron masses binds it by roughly 0.054 eV. No negative state was found to be stable in the gap.", "Counting from the valence-band top, the study from r²SCAN's energies, in the same gap, has (+1/0) shallow, about 0.054 eV from the conduction-band bottom by a hydrogen-like model.", "At a charge of +1, it has 4 Zn at 2.36 to 2.41 Å, where O had 4 Zn at 1.97 Å.", "In HSE06 some of the charge is in a band at a charge of 0, so that state is left out.", "At a charge of −1 the extra electrons spread widely from each of the search's usual starting structures that settled in PBEsol, whose conduction band lies too low. So three distorted starting structures were relaxed again at a k-point where that band lies 0.95 eV higher. None gave a settled structure with those electrons localised in the gap. A DX centre isn't ruled out.", "These further numbers aren't settled. A state at a charge of 0 isn't counted, since some of the charge is in a band. If it is counted, then by HSE06's own states, at +1 and 0, (+1/0) lies 0.42 eV inside the conduction band. The energy of so spread an electron depends on the cell. At its one k-point, the perfect crystal's lowest empty level lies 0.63 eV above the conduction-band bottom, and the electron gains up to 0.06 eV by exchange with itself.", "A shallow level's depth isn't the hybrid's own, since the model takes its mass and permittivity from the study in r²SCAN. HSE06 often makes so wide a gap too narrow, by a few tenths of an eV or, in the widest, by over 2 eV, so levels may lie further from one edge or both than is given, and one just inside the true gap may be missed."], "on_the_method": {"known_error": "Twenty donors' levels were 0.13 eV from measured ones on average, but the eight deeper than 0.1 eV were 0.3 off and the worst 1.2."}}, "run_times": {"this_property": ["Our DFT code, r²SCAN single point (20 atoms, 49 k-points): 9 s on 4 vCPUs (AMD EPYC).", "Our DFT code, HSE06 single point (20 atoms, 144 k-points): 2.2 min on 16 vCPUs (AMD EPYC).", "Our DFT code, r²SCAN single point with band energies (20 atoms, 144 k-points, bands at 4 k-points): 19 s on 4 vCPUs (AMD EPYC).", "Our DFT code, r²SCAN DFPT Γ-point phonons, permittivity and Born charges with their ground state (20 atoms, 144 k-points, further k-points of its own for the field's response): 92 s on 16 vCPUs (AMD EPYC).", "pydefect, finite-size charge corrections, 10 runs: 2 to 4 s each on 4 vCPUs, summing to 29 s.", "Its runs, timed or not, include those on the perfect crystal, and the semilocal search for the defect's structures."]}}